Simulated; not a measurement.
{"formula": "K2Ag2TiTe4", "space_group": "C222", "property": "band gap", "method": {"name": "HSE06, without phonons or spin–orbit coupling, but for the values that name the coupling", "program": "dft", "known_error": "In our tests on nine compounds of Cu with an early transition metal, HSE06 was usually too wide, by 0.3 eV on average, and in two such oxides of Ag it was within 0.25."}, "notes": ["The change that spin–orbit coupling makes to the gap is from HSE06 made self-consistent with it.", "Coordinates of k are in the reciprocal axes of the conventional cell."], "values": {"band_gap_eV": 1.38, "gap_type": "indirect", "valence_top_at": "zone-boundary point k = (0, 0, 0.5)", "conduction_bottom_at": "zone-boundary point k = (0, 1, 0)", "least_direct_gap_eV": 1.61, "least_direct_gap_at": "zone-boundary point k = (0, 0, 0.5)", "band_gap_with_spin_orbit_eV": 1.38, "least_direct_gap_with_spin_orbit_eV": 1.6}, "structure": {"cell": {"a": 6.351, "b": 14.347, "c": 6.325}, "sites": [["K", "4k", 0.25, 0.25, 0.2555], ["Ag", "2a", 0, 0, 0], ["Ag", "2c", 0.5, 0, 0.5], ["Ti", "2b", 0, 0.5, 0], ["Te", "8l", 0.2341, 0.3874, 0.7661]], "relaxed_in": "r²SCAN+rVV10", "starting_structure": "a calculated one, made by putting other elements into a structure from the Materials Project or the Crystallography Open Database and relaxing it with the learned potential PET-OMat"}, "ground_state": {"method": "r²SCAN+rVV10", "program": "dft", "energy_above_hull_meV_per_atom": 0, "band_gap_eV": 0.99, "band_gap_with_spin_orbit_eV": 0.98, "magnetic_order": "none"}, "run_times": {"this_property": ["HSE06 single point with band energies, 2 runs (9 atoms): 21 s (3×3×3 k-mesh, bands at 2 k-points) and 46 s (75 k-points, bands at 8 k-points) on 16 vCPUs (Intel Xeon).", "HSE06+SOC single point with band energies (9 atoms, 3×3×3 k-mesh, bands at 2 k-points): 2.1 min on 32 vCPUs (Intel Xeon).", "Together these used 85 vCPU-minutes."]}}